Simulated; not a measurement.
{"property": "migration barrier of a dopant or an impurity", "host": "Cu2O", "host_structure": "cuprite", "guest": "Br", "defect": "interstitial Br", "charge": -1, "unpaired_electrons": 0, "choice_of_charge": "A rough first look in r²SCAN tried the charges +1 and −1. This one was taken as the lowest of those over part of the gap. It needn't be the stable one at a given Fermi level.", "definition": "The highest point of the lowest path that was found on which the guest can travel without end in at least one direction, counted from the defect's lowest form (a form is a relaxed local minimum), at a fixed charge and spin. As for diffusion in equilibrium, the path needn't pass through that form, though a guest that starts there has to get out of it first. The guest may take a host atom's site while that atom stays beside it (within 3.3 Å for the lowest form, unless the path has a lower one, and about 4.7 Å on the way, or 0.3 Å more in the larger cell). It leaves out the energy to form the defect, and any trapping at others.", "method": "Plane-wave PAW DFT in our DFT code, on the host's r²SCAN lattice, with the supercell fixed and all atoms free. Forms were relaxed from many starts and joined by climbing-image elastic bands, in r²SCAN at 420 eV, in 96 sites with one mean-value k-point. The search then went on from its low forms and hops in 192 sites with one mean-value k-point. In all it took 197 relaxations and 181 bands in r²SCAN. r²SCAN's barrier is from single points on the deciding structures, at 520 eV with 2×2×2 k-points. HSE06's adds to each of those the change from r²SCAN to HSE06 in the 96-site cell, where both relaxed the forms and the bands. HSE06 had no search of its own. The barrier has no spin polarisation. Single points at 420 eV, with the searches' k-points, then tested the lowest form and the highest saddle against r²SCAN's triplet and, if that lay under 2.5 eV above, against a start with opposite spins. Warnings about magnetism can come from those. A charged cell has a uniform background, and no correction, which would nearly cancel in a barrier. There is no zero-point, thermal, spin–orbit or added dispersion term.", "known_errors": "Against measured barriers of interstitials, r²SCAN missed 13 in covalent semiconductors, mostly silicon, by 0.11 eV on average (at worst 0.75 too low); 5 of H, Li and He in TiO₂, SnO₂ and In₂O₃ by 0.42 eV on average (at worst 1.15 too low); and 10 loosely measured ones, most in nitrides, by 0.43 eV on average (at worst 1.15 too low). HSE06 did about as well. None was of a halogen or in HfO₂, ZrO₂ or Al₂O₃, and a measured barrier can include trapping or be along a harder direction. The search can miss a lower form or path. A second one, with other random starts and twice the effort, moved 3 of 97 barriers by over 0.1 eV. VASP, on the same structures, came within 0.02 eV of 18 r²SCAN barriers of closed-shell defects in hosts with a gap, on average, and 0.11 at worst.", "doubts": ["Some of these results are doubtful; see the notes after them."], "migration_barrier_eV": {"r2SCAN": 0.38, "HSE06": null}, "r2SCAN_barrier_is_for_travel": "in all three dimensions", "why_null": {"HSE06": "In the smaller cell the highest point of its hop was an end that had to be held in place, so HSE06's change wasn't taken at a saddle."}, "directions": {"about": "These are r²SCAN's as relaxed, and those by extent count from form A. Directions and planes are in the conventional cell, and stand for their equivalents, which together may span more dimensions than one path does. All but the lowest had a lighter search, and so are upper bounds.", "r2SCAN_barriers_by_extent_of_travel_eV": {"in all three dimensions": 0.38}}, "path": {"about": "Structures and energies here are r²SCAN's as relaxed, before the final single points, and energies count from form A. A letter stands for all of a form's copies by symmetry, and a hop may be taken either way. Up to five of the lowest forms are listed, with those on the path. Other atoms than those named may lie well off their sites.", "forms": {"A": {"r2SCAN_energy_eV": 0.0, "is": "Br between the sites, with a displaced O atom 3.0 Å from it. Nearest to the guest are 1 Cu at 2.30 Å and 4 Cu at 2.58 to 2.78 Å."}, "B": {"r2SCAN_energy_eV": 0.11, "is": "Br 0.8 Å from a site of Cu, with a displaced Cu atom 2.3 Å from it. Nearest to the guest are 1 Cu at 2.33 Å, 3 Cu at 2.67 to 2.80 Å and 1 O at 2.91 Å."}, "C": {"r2SCAN_energy_eV": 0.24, "is": "Br 0.7 Å from a site of Cu, with a displaced Cu atom 2.4 Å from it. Nearest to the guest are 2 Cu at 2.39 to 2.42 Å, 2 Cu at 2.73 to 2.74 Å, 1 Cu at 2.95 Å and 2 O at 2.96 to 2.98 Å."}, "D": {"r2SCAN_energy_eV": 0.33, "is": "Br between the sites. Nearest to the guest are 4 Cu at 2.40 to 2.41 Å and 2 O at 2.81 Å."}, "E": {"r2SCAN_energy_eV": 0.34, "is": "Br between the sites, with a displaced O atom 3.1 Å from it. Nearest to the guest are 6 Cu at 2.39 to 2.79 Å and 1 O at 2.84 Å."}}, "hops": [{"hop": 1, "between": ["D", "A"], "largest_moves": "O by 1.3 Å and Br by 1.2 Å", "r2SCAN_energies_along_it_eV": [0.33, 0.34, 0.38, 0.21, 0.17, 0.03, 0.0], "is_the_highest": true}, {"hop": 2, "between": ["B", "A"], "largest_moves": "Cu by 1.9 Å, Br by 1.8 Å and O by 1.1 Å", "r2SCAN_energies_along_it_eV": [0.12, 0.13, 0.14, 0.21, 0.35, 0.21, 0.04, 0.0, 0.01, 0.0]}, {"hop": 3, "between": ["B", "A"], "largest_moves": "Cu by 0.9 Å, Cu by 0.8 Å and Br by 0.6 Å", "r2SCAN_energies_along_it_eV": [0.11, 0.13, 0.15, 0.03, 0.0]}], "a_sequence_of_hops_that_repeats": [1, 1, 2, 3], "at_the_highest_saddle": "Nearest to the guest are 4 Cu at 2.32 to 2.60 Å, 3 O at 2.81 to 2.87 Å and 1 Cu at 2.87 Å."}, "other_spins_with_energies_over_this_lowest_form": [{"unpaired_electrons": 2, "lowest_form_eV": {"r2SCAN_in_the_smaller_cell": 0.48}, "top_of_its_path_eV": {"r2SCAN_in_the_smaller_cell": 0.91}}], "r2SCAN_as_relaxed_by_sites_in_the_supercell_eV": {"96": 0.4, "192": 0.38}, "structures": {"about": "The cells are the host's r²SCAN ones. The atoms are those within 4.5 Å of the guest, in Å from it, as r²SCAN relaxed them. The saddle needn't lie beside the lowest form.", "space_group": "Pn-3m (224)", "conventional_cell_ang": [[4.246, 0.0, 0.0], [0.0, 4.246, 0.0], [0.0, 0.0, 4.246]], "supercell_ang": [[8.491, 8.491, 8.491], [-8.491, 8.491, -8.491], [-8.491, 8.491, 8.491]], "lowest_form": ["Br 0.00 0.00 0.00", "Cu -2.21 0.58 0.31", "Cu 1.10 -2.29 0.42", "Cu 0.91 0.67 -2.33", "Cu 1.03 0.01 2.54", "Cu 0.79 2.64 -0.36", "O 2.17 -1.14 1.54", "O 0.00 2.26 -2.00", "Cu -1.34 -2.04 -1.82", "Cu 3.08 0.01 0.40", "O -2.56 -0.95 1.51", "O -0.19 -3.07 -0.76", "Cu -1.85 2.25 -1.51", "Cu -1.37 -1.98 2.46", "O -0.26 1.18 3.25", "O 1.91 -0.84 -2.82", "Cu -1.43 2.27 2.29", "O -2.39 -0.81 -2.77", "O 1.73 3.15 1.18", "Cu 2.95 -1.93 -1.76", "Cu -3.53 0.30 -1.81", "Cu -3.53 -1.94 0.33", "O 3.82 1.22 -0.80", "Cu -1.36 0.24 -3.90", "Cu 2.83 2.17 2.28", "Cu 2.95 2.39 -1.98", "Cu -1.28 -4.13 0.25", "Cu -3.58 0.20 2.49", "Cu 0.82 -1.86 -3.89", "Cu -3.67 2.46 0.20", "O -2.51 3.42 1.31"], "highest_saddle": ["Br 0.00 0.00 0.00", "Cu -1.65 0.40 -1.58", "Cu 1.63 0.31 1.77", "Cu -0.88 -1.86 1.59", "Cu 1.13 -1.87 -1.41", "O 0.07 -0.93 -2.65", "O 0.30 -0.85 2.71", "O -2.42 1.54 0.06", "Cu 1.41 2.36 -0.82", "O 2.51 1.40 0.37", "Cu -1.21 2.43 1.15", "O -1.96 -2.69 0.24", "O 2.15 -2.68 -0.01", "Cu -3.28 0.38 1.16", "Cu 3.43 0.35 -0.83", "Cu 1.19 0.23 -3.43", "Cu -3.06 -1.75 -0.93", "Cu -0.88 0.24 3.56", "O 0.18 3.18 -1.98", "Cu 3.28 -1.77 1.13", "O 0.08 3.22 2.24", "Cu -0.95 2.28 -3.15", "Cu -0.99 -3.81 -0.86", "Cu 1.18 -3.80 1.07", "Cu -1.11 -1.97 -3.47", "Cu 1.20 2.31 3.40", "Cu -3.33 2.52 -1.12", "Cu 1.35 -1.96 3.64"]}, "notes_on_the_results": {"doubts": ["The lowest form's or the saddle's largest moves, in the smaller cell and then in HSE06, add up to over 0.8 Å, so HSE06's value is less sure."]}, "warnings_in_any_run_including_those_set_aside": {"cutoff_below_recommended": "The cutoff of 420 eV is below the recommended 500 eV.", "neb_end_point": "The first end point has a residual force of 0.153 eV/Å, so the barrier from this end point is underestimated.", "barrier_in_doubt": "The path is highest at an end point, so it has no barrier, to the accuracy of force_tolerance.", "lost_moment": "An atom or the cell lost its initial magnetic moment.", "changed_spin": "The magnetic moment of an atom or the cell changed by 0.1 Bohr magnetons between two SCF runs.", "neb_electronic_states": "The barrier may be based on energies from two different electronic states."}, "run_times": ["a first look at one charge, with several r²SCAN relaxations side by side, in our DFT code (97 atoms): 415 s on 16 vCPUs (AMD EPYC).", "a stretch of the search, which is many r²SCAN relaxations and elastic bands, in our DFT code, 16 runs (97 to 193 atoms): 2,799 to 7,615 s each on 16 vCPUs (AMD EPYC, Intel Xeon).", "r²SCAN single point, in our DFT code, 6 runs (97 atoms): 24 to 74 s each on 16 vCPUs (AMD EPYC, Intel Xeon).", "r²SCAN single point, at the higher cutoff and on the finer mesh, in our DFT code, 6 runs (193 atoms): 292 to 356 s each on 16 vCPUs (AMD EPYC).", "relaxations in r²SCAN and then in HSE06, in our DFT code, 2 runs (97 atoms): 202 to 347 s each on 16 vCPUs (AMD EPYC).", "elastic bands in r²SCAN and then in HSE06, with their ends' relaxations, in our DFT code, 4 runs (97 atoms): 1,063 to 1,881 s each on 16 vCPUs (AMD EPYC).", "HSE06 single point, in our DFT code (97 atoms): 136 s on 16 vCPUs (AMD EPYC).", "r²SCAN single points that test a closed shell against spin-polarised states, in our DFT code (193 atoms): 739 s on 16 vCPUs (AMD EPYC).", "r²SCAN and HSE06 single points that test a closed shell against spin-polarised states, in our DFT code, 2 runs (97 atoms): 759 to 781 s each on 16 vCPUs (AMD EPYC)."]}